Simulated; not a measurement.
{"formula": "IrSbAs", "space_group": "P2_1/c", "property": "point defect", "of": {"defect": "Ge on As's site"}, "method": {"name": "HSE06 supercell at one k-point, with the atoms held where r²SCAN left them after a search in PBEsol, and corrected for its size", "program": "VASP 6.6.1, with our DFT code for the band gap and the permittivities, and pydefect 0.10.1 for the correction"}, "notes": ["Charges from +1 to −1 were calculated, in a supercell of 48 atoms whose images lie 9.5 Å apart. There, at one mean-value k-point, away from Γ, VASP relaxed eight defect structures with PBEsol, and then, with r²SCAN, the best at each charge that the defect held. A relaxation stops, often at its first step in the second functional, once it is predicted to gain under 4 meV more in the first or 8 meV in the second, and that gain is counted. One that runs out of steps may have up to 50 meV left. The size correction (after Kumagai and Oba) uses a static permittivity of 26 to 28 by axis.", "This method can miss carriers that trap themselves on low-spin Co in its oxides, so it may miss one on Ir here, and a shallow level may in truth be deep.", "Only the nearest neighbours are listed, so longer bonds may be left out.", "A shallow level's depth isn't the hybrid's own, since the model takes its mass and permittivity from the study in r²SCAN."], "caution": "Some of these results are doubtful; see the notes after them.", "structure": {"cell": {"a": 6.383, "b": 6.344, "c": 6.442, "beta": 113.64}, "sites": [["Ir", "4e", 0.2153, 0.008, 0.204], ["Sb", "4e", 0.3459, 0.6276, 0.1301], ["As", "4e", 0.1524, 0.136, 0.8226]], "relaxed_in": "r²SCAN", "starting_structure": "a calculated one from the Alexandria database"}, "values": {"host_band_gap_eV": 1.27, "stable_charges": [0, -1], "transition_levels": [{"charges": "0/-1", "above_valence_band_eV": 0.0, "below_conduction_band_eV": 1.27, "kind": "shallow acceptor"}]}, "ground_state": {"method": "r²SCAN", "program": "our DFT code", "energy_above_hull_meV_per_atom": 0, "magnetic_order": "none"}, "notes_on_the_results": {"notes": ["VASP then ran HSE06 on two of the defect's structures and on the perfect cell, with the atoms held. Those are the states that were stable in r²SCAN or might become so, and the hybrid hasn't tested any other charge. The valence-band top is the perfect cell's highest level, moved by r²SCAN's step from its k-point to the true top, and the gap of 1.3 eV is HSE06's by our DFT code. These values leave out spin–orbit coupling, which narrows the ground state's gap by 0.05 eV.", "As the Fermi level rises through the gap, the defect's charge goes from 0 to −1. (0/−1) is shallow: no deeper state of its hole was found, and a hydrogen-like model with a calculated band mass of 0.38 free-electron masses binds it by under 0.01 eV. No positive state was found to be stable in the gap.", "Counting from the valence-band top, the study from r²SCAN's energies, in the same gap, has (0/−1) shallow, under 0.01 eV from the valence-band top by a hydrogen-like model.", "At a charge of −1, it has 3 Ir at 2.47 to 2.50 Å and 1 Sb at 2.66 Å, where As had 3 Ir at 2.46 Å and 1 Sb at 2.66 Å.", "In HSE06 some of the charge is in a band at a charge of 0, so that state is left out.", "These further numbers aren't settled. A state at a charge of 0 isn't counted, since some of the charge is in a band. If it is counted, then by HSE06's own states, at 0 and −1, (0/−1) lies 0.15 eV above the valence-band top. The energy of so spread a hole depends on the cell. At its one k-point, the perfect crystal's highest filled level lies 0.18 eV below the valence-band top, and the hole gains up to 0.14 eV by exchange with itself.", "The remaining notes are on the crystal's structure and ground state.", "Without spin–orbit coupling, a narrow gap in r²SCAN of a compound of Sb, Te, Hg or Tl can be too wide as well as too narrow."], "on_the_method": {"known_error": "Only two deep acceptors' levels were checked, which were 0.06 and 0.13 eV deeper than measured."}}, "run_times": {"this_property": ["Our DFT code, r²SCAN single point (12 atoms, 40 k-points): 13 s on 4 vCPUs (AMD EPYC).", "Our DFT code, HSE06 single point with band energies (12 atoms, 72 k-points, bands at 5 k-points): 4.0 min on 16 vCPUs (AMD EPYC).", "Our DFT code, r²SCAN single point with band energies (12 atoms, 80 k-points, bands at 4 k-points): 13 s on 4 vCPUs (AMD EPYC).", "Our DFT code, r²SCAN DFPT Γ-point phonons, permittivity and Born charges with their ground state (12 atoms, 96 k-points, 490-point k-mesh for the density and further k-points of its own for the field's response): 3.8 min on 16 vCPUs (AMD EPYC).", "pydefect, finite-size charge corrections, 8 runs: 2 to 3 s each on 4 vCPUs, summing to 18 s.", "Its runs, timed or not, include those on the perfect crystal, and the semilocal search for the defect's structures."]}}